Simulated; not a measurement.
{"material": "amorphous Zr₅₀Si₃₁Al₁₉", "nominal_atomic_percent": {"Al": 19.0, "Si": 31.0, "Zr": 50.0}, "how_its_cells_were_made": "The learned potential PET-MAD-S 1.6 cooled 6 melts of about 100 atoms (starting temperature 2300 to 2900 K) at 26 to 31 K/ps, with its pressure corrected to DFT's, to 45% of their starting temperature, and then to 300 K in a few ps. VASP, in r²SCAN at one k-point, without spin, then relaxed each glass's atoms and volume at 0 K. So fast a quench leaves more disorder than a real glass has, and the composition may really crystallise or unmix.", "cells": 6, "density": {"method": "The volume that VASP's r²SCAN gave after the learned potential's quench.", "known_error": "Against 31 measured amorphous metals it was 3% high on average, and its root-mean-square error in a change was 9%.", "g_per_cm3": 5.21}, "resistivity": {"method": "Calculated by the Kubo–Greenwood formula, in r²SCAN without spin, by our plane-wave PAW DFT code, at 500 eV on a shifted 3×3×3 mesh. The formula's delta function is broadened to a half-width of 0.1 eV at 1/e of its height. The cells' conductivities are averaged over the axes and then over the cells. The structure is VASP's relaxed one, with no thermal motion, so the temperature enters only by the Fermi function. Spin–orbit coupling, localisation beyond the cell, and a real sample's impurities, voids and surfaces are left out.", "known_error": "It narrowly missed our bar on 93 measured amorphous metals with under 40% of Mn, Fe and Co. It was about 10% low on average, and the root-mean-square error of the logarithm was 26% (32% among films), against 53% for one constant. By a split made afterwards, the 71 that are based on transition metals give 21% against 28%, with 83% of clearly different pairs in the right order, where our bar is 85%. All ten that measure over 300 µΩ cm came out at 0.4 to 0.7 of that. Only one of the 93 held nitrogen, and none was a boride or phosphide of an early transition metal.", "numerical_tests": "In tests on other cells, a 4×4×4 mesh moved seven resistivities by −2 to +7%. In PBEsol, 200 atoms moved three glasses' by about 1%, and raised a better conductor's by 19%. Our own sum on VASP's matrix elements agreed within 3% in three cells, in r²SCAN and PBEsol.", "cautions": ["Some of these results are doubtful; see the notes after them."], "at_300_k_microohm_cm": 229.0, "its_standard_error_over_the_cells": 3.0, "by_cell_microohm_cm": {"1": 226.0, "2": 223.0, "3": 228.0, "4": 221.0, "5": 237.0, "6": 241.0}, "at_other_broadenings_microohm_cm": {"0.05 eV": 250.0, "0.2 eV": 220.0, "0.4 eV": 207.0}, "notes_on_the_results": {"cautions": ["In cells 1, 3, 5 and 6, the program found no broadening at which the conductivity is level at 300 K.", "The ten checked alloys that were calculated at over 200 µΩ cm came out at 0.5 to 1.4 of their measured values, and mostly too low."]}}, "thermal_conductivity": {"method": "The electrons' part is from the same Kubo–Greenwood sums, in r²SCAN without spin, by our plane-wave PAW DFT code. The vibrations' part is by the harmonic theory of Allen and Feldman, in r²SCAN without spin, by our plane-wave PAW DFT code. That relaxed the atoms of cells 1 and 2 again, and found the force constants by perturbation theory, at 500 eV and Γ with the levels smeared by 0.2 eV. They were interpolated to 4×4×4 wavevectors, and the theory's delta function was given a standard deviation of 0.63 to 0.67 meV. The structure is frozen at every temperature. Anharmonicity and the long free paths of sound waves are left out.", "known_error": "It failed our check on 17 totals from laboratories, with a root-mean-square error of the logarithm of 44%, against 42% for a guess from one resistivity for all. Without one paper's three Fe–Sn films, whose values are indirect, those are 27 and 39%. By a split made afterwards, the seven non-magnetic ones, all bulk glasses of Zr or Pd, give 9 and 15%, but are too few to judge by. The electrons' part has the resistivity's error. In five non-magnetic glasses the vibrations' part was 0.4 to 0.8 of what the measured total leaves after the Wiedemann–Franz law. Only room temperature was compared.", "total_at_300_k_w_per_m_k": 3.73, "electrons_part_at_300_k_w_per_m_k": 3.24, "their_lorenz_number_v2_per_k2": 2.47e-08, "vibrations_part_at_300_k_w_per_m_k": 0.49, "total_by_temperature_w_per_m_k": {"100 K": 1.44, "150 K": 2.04, "200 K": 2.61, "250 K": 3.17, "300 K": 3.73, "400 K": 4.85, "500 K": 5.99, "600 K": 7.16}}, "thermopower": {"method": "The same Kubo–Greenwood sums, in r²SCAN without spin, by our plane-wave PAW DFT code.", "known_error": "It isn't converged in the mesh or the broadening, and halving or doubling that flipped its sign in about a third of 270 alloys. In three papers' nine glasses, eight of them based on Ca or Ga, its sign was right, and its root-mean-square error was 4 µV/K, against 6 for guessing zero. It didn't follow their changes with composition.", "at_300_k_microvolt_per_k": -0.1, "its_standard_error_over_the_cells": 1.0, "at_other_broadenings_microvolt_per_k": {"0.05 eV": 0.9, "0.2 eV": -0.7}}, "density_of_states": {"method": "Our sums over the same levels, in r²SCAN without spin, by our plane-wave PAW DFT code, each broadened by exp(−x²/s²) with s = 0.15 eV, and counting both spins.", "known_error": "It wasn't checked against measurements. A measured Sommerfeld coefficient is larger than the bare one, by the electrons' coupling to vibrations and spins.", "at_the_fermi_level_per_ev_and_atom": 0.53, "bare_sommerfeld_coefficient_mj_per_k2_and_mole_of_atoms": 1.3, "by_depth_below_the_fermi_level_per_ev_and_atom": {"0.5 eV": 0.68, "1 eV": 0.74, "1.5 eV": 0.69, "2 eV": 0.68, "2.5 eV": 0.7, "3 eV": 0.62, "3.5 eV": 0.49, "4 eV": 0.41, "4.5 eV": 0.33, "5 eV": 0.21, "5.5 eV": 0.19, "6 eV": 0.19, "6.5 eV": 0.13, "7 eV": 0.14, "7.5 eV": 0.16, "8 eV": 0.2}}, "thermodynamics": {"method": "Our harmonic sums over the modes of cells 1 and 2, in r²SCAN without spin, by our plane-wave PAW DFT code, at constant volume and with no part for electrons or spins.", "known_error": "They weren't checked against measurements. They leave out anharmonicity, expansion, the glass transition and the configurational entropy.", "heat_capacity_j_per_g_k": {"100 K": 0.215, "150 K": 0.294, "200 K": 0.338, "250 K": 0.364, "300 K": 0.379, "400 K": 0.396, "500 K": 0.404, "600 K": 0.409}, "vibrational_entropy_at_300_k_j_per_k_and_mole_of_atoms": 28.5, "zero_point_energy_mev_per_atom": 40.0}, "run_times": ["r²SCAN ground state and Kubo–Greenwood sums in our DFT code, 6 runs (96 to 104 atoms): 136 to 160 s each on 16 vCPUs (AMD EPYC).", "r²SCAN relaxation, perturbation theory and Allen–Feldman sums in our DFT code, 2 runs (96 to 104 atoms): 680 to 1,751 s each on 16 vCPUs (AMD EPYC)."]}